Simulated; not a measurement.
{"formula": "ZrAl3", "space_group": "I4/mmm", "property": "surface energy and work function", "of": {"face": "(1 1 4)", "termination": "ZrAl3, with ZrAl3 at 2.36 Å beneath it as cut"}, "method": {"name": "r²SCAN on a slab", "program": "dft", "known_error": "In our r²SCAN tests, work functions were 0.2 eV too low on average and up to 0.7 (37 faces of 16 crystals), and five elements' mean surface energies within 21% of measurement; compounds' are untested."}, "notes": ["The surface stress is rough: in our test on one face of a metal, it went from 0.8 to 1.9 N/m with the mesh and the thickness.", "The cut breaks 20.6 Al–Al (2.83 to 2.94 Å) and 20.6 Zr–Al (2.83 to 3.02 Å) bonds per nm², for the two new faces together.", "The slab is bare and stoichiometric. A learned potential (PET-OMat) chose its cut and starting positions, from which r²SCAN relaxed it. A reconstruction may have been missed, and no other thickness was tried."], "caution": "The crystal's structure or ground state is in some doubt; see the notes after the results.", "structure": {"cell": {"a": 4.001, "c": 17.23}, "sites": [["Zr", "4e", 0, 0, 0.1189], ["Al", "4c", 0, 0.5, 0], ["Al", "4d", 0, 0.5, 0.25], ["Al", "4e", 0, 0, 0.3746]], "relaxed_in": "r²SCAN", "starting_structure": "a measured one from the Crystallography Open Database", "slab": {"atoms": 40, "thickness_A": 11.8, "surface_cell": {"a": 5.66, "b": 10.69, "gamma": 74.7}}}, "values": {"surface_energy_J_per_m2": 1.5, "work_function_eV": 4.26, "tensile_surface_stress_averaged_over_directions_N_per_m": 1.8, "outer_atoms_move_out_from_slab_middle_A": {"Zr": -0.06, "Al": {"least": -0.14, "greatest": 0.25}}}, "measured": ["Measured on ZrAl3 (phase not stated): work function 3.31 eV (1400 K, approximate)."], "ground_state": {"method": "r²SCAN", "program": "dft", "energy_above_hull_meV_per_atom": 0, "magnetic_order": "none"}, "notes_on_the_results": {"notes": ["The remaining notes are on the crystal's structure and ground state.", "Only estimates put some other structures of this formula higher, so one may still be lower. They rest on stored DFT results in the DFT code's r²SCAN."]}, "run_times": {"this_property": ["The learned potential PET-OMat, first guess at the structure, which DFT may not use (8 atoms): 7 s on 4 vCPUs (Intel Xeon).", "The learned potential PET-OMat, screening and relaxations of candidate slabs, 3 runs (at most 112 atoms): from 23 s (1 face) to 2.1 min (14 faces) on 16 vCPUs (Intel Xeon), summing to 3.1 min.", "r²SCAN relaxation in a fixed cell, 5 runs (cell with vacuum): from 10 s (16 atoms, 81 k-points, 6 steps) to 65 s (48 atoms, 20 k-points, 6 steps) on 16 vCPUs (AMD EPYC), summing to 3.4 min.", "r²SCAN single point, 7 runs: from 21 s (16 atoms, 952 k-points) to 71 s (48 atoms, 42 k-points, cell with vacuum) on 16 vCPUs (AMD EPYC), summing to 5.1 min.", "r²SCAN single point, 3 runs: from 25 s (16 atoms, 196 k-points, cell with vacuum) to 48 s (8 atoms, 1,428 k-points) on 4 vCPUs (AMD EPYC), summing to 1.8 min.", "Together these used 3.2 vCPU-hours.", "These runs were for 5 cuts of its faces together."]}}